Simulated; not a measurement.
{"formula": "BaZrO3", "space_group": "Pm-3m", "property": "point defect", "of": {"defect": "V on Zr's site"}, "method": {"name": "HSE06 supercell at one k-point, with the atoms held where r²SCAN left them after a search in PBEsol, and corrected for its size", "program": "VASP 6.6.1, with our DFT code for the band gap and the permittivities, and pydefect 0.10.1 for the correction", "known_error": "Twelve levels of V to Ni in five semiconductors, none an oxide or halide, lay 0.2 eV too near the valence band on average and up to 0.75."}, "notes": ["Where V has a partly filled d or f shell, its levels are less sure, since its structures and spins are r²SCAN's, and a hybrid too can misplace such a shell.", "Only the nearest neighbours are listed, so longer bonds may be left out.", "The remaining notes are on the crystal's structure and ground state.", "The gap in r²SCAN is typically 20 to 30% too narrow, by our tests."], "caution": "Some of these results are doubtful; see the notes after them.", "structure": {"cell": {"a": 4.205}, "sites": [["Ba", "1a", 0, 0, 0], ["Zr", "1b", 0.5, 0.5, 0.5], ["O", "3c", 0, 0.5, 0.5]], "relaxed_in": "r²SCAN", "starting_structure": "a measured one from the Crystallography Open Database"}, "values": {"host_band_gap_eV": 4.69, "stable_charges": [1, 0, -1, -2], "transition_levels": [{"charges": "+1/0", "above_valence_band_eV": 1.85, "below_conduction_band_eV": 2.84}, {"charges": "0/-1", "above_valence_band_eV": 2.57, "below_conduction_band_eV": 2.12}, {"charges": "-1/-2", "above_valence_band_eV": 3.88, "below_conduction_band_eV": 0.81}]}, "ground_state": {"method": "r²SCAN", "program": "our DFT code", "energy_above_hull_meV_per_atom": 0, "magnetic_order": "none"}, "notes_on_the_results": {"notes": ["Charges from +1 to −3 were calculated, in a supercell of 60 atoms whose images lie 10.3 Å apart. There, at one mean-value k-point, away from Γ, VASP relaxed 21 defect structures with PBEsol, and then, with r²SCAN, the best at each charge that the defect held. A relaxation stops, often at its first step in the second functional, once it is predicted to gain under 4 meV more in the first or 8 meV in the second, and that gain is counted. One that runs out of steps may have up to 50 meV left. The size correction (after Kumagai and Oba) uses a static permittivity of 54.", "VASP then ran HSE06 on four of the defect's structures and on the perfect cell, with the atoms held. Those are the states that were stable in r²SCAN or might become so, and the hybrid hasn't tested any other charge. The valence-band top is the perfect cell's highest level, moved by r²SCAN's step from its k-point to the true top, and the gap of 4.7 eV is HSE06's by our DFT code.", "As the Fermi level rises through the gap, the defect's charge goes from +1 to 0, then −1, then −2. (+1/0) lies 1.85 eV above the valence-band top and 2.84 eV below the conduction-band bottom. (0/−1) lies 2.57 eV above the valence-band top and 2.12 eV below the conduction-band bottom. (−1/−2) lies 3.88 eV above the valence-band top and 0.81 eV below the conduction-band bottom.", "Counting from the valence-band top, the study from r²SCAN's energies, in the same gap, has (+1/0) at 2.51 eV; (0/−1) at 3.00 eV; (−1/−2) at 3.88 eV.", "At a charge of +1, it has 6 O at 1.91 to 1.97 Å, where Zr had 6 O at 2.10 Å. At a charge of 0, with one unpaired electron and 91% of the atoms' spin on one V, it has 6 O at 1.89 to 2.07 Å, where Zr had 6 O at 2.10 Å. At a charge of −1, with two unpaired electrons and 97% of the atoms' spin on one V, it has 6 O at 2.07 Å, where Zr had 6 O at 2.10 Å. At a charge of −2, with three unpaired electrons and 92% of the atoms' spin on one V, it has 6 O at 2.14 Å, where Zr had 6 O at 2.10 Å.", "HSE06 often makes so wide a gap too narrow, by a few tenths of an eV or, in the widest, by over 2 eV, so levels may lie further from one edge or both than is given, and one just inside the true gap may be missed."]}, "run_times": {"this_property": ["Our DFT code, r²SCAN single point (5 atoms, 128 k-points): 2 s on 4 vCPUs (AMD EPYC).", "Our DFT code, HSE06 single point with band energies (5 atoms, 5×5×5 k-mesh, bands at 1 k-point): 8 s on 16 vCPUs (AMD EPYC).", "Our DFT code, r²SCAN single point with band energies (5 atoms, 256 k-points, bands at 4 k-points): 4 s on 4 vCPUs (AMD EPYC).", "Our DFT code, r²SCAN DFPT Γ-point phonons, permittivity and Born charges with their ground state (5 atoms, 128 k-points, 128-point k-mesh for the density and further k-points of its own for the field's response): 17 s on 4 vCPUs (AMD EPYC).", "pydefect, finite-size charge corrections, 25 runs: 1 to 3 s each on 4 vCPUs, summing to 53 s.", "Its runs, timed or not, include those on the perfect crystal, and the semilocal search for the defect's structures."]}}